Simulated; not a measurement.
{"series": "Crystals of M(C5Me5)(C10H11) (C5Me5 is Cc1c(C)c(C)[c-](C)c1C; C10H11 is [CH2-]C(C)=Cc1ccccc1)", "what_changes": "the metal M, or the crystal's form", "about": "These values are gathered from the members' own records, and the series may have further members that aren't given here. A pair of members is compared in the methods that have both. The methods disagree on it if two put it in opposite orders, each by more than any stated margin, and it's otherwise too close to tell if one is within that margin. Signs are counted likewise. A percentage is null where the mean size is within the margin. Agreement between methods doesn't show that they're right.", "quantities": [{"quantity": "the static energy of sublimation, in kJ/mol", "methods_and_checks": ["Plane-wave PAW DFT in VASP 6.6.1, at 520 eV, without spin–orbit coupling. rev-vdW-DF2 relaxed the crystal, with its cell and in its starting symmetry unless a mode at Γ proved clearly unstable, and the free molecule. r²SCAN-D4, r²SCAN+rVV10 and, in all but the dearest crystals, PBE0-D4 are single points on those structures. The compound is taken to stay this crystal and to evaporate whole: melting, other crystal forms, the loss of a ligand and decomposition weren't calculated, so a value doesn't show that it can be sublimed. In a check against measurements, rev-vdW-DF2 met our marks for enthalpies and temperatures, but missed our mark for changes between like compounds. They're mostly halides, carbonyls, cyclopentadienyls and β-diketonates, with no amide or alkoxide. Some vibrations, single points and gases' shapes were redone after its first scores. On 69 measured crystals the enthalpy's mean error was 13% in rev-vdW-DF2, 13% in r²SCAN-D4, 19% in r²SCAN+rVV10 and 11% in PBE0-D4, with biases of +8%, +3%, +17% and +3%. Part of that is the measurements', as two of one compound differ by 13% on average, in the 39 that have several. In rev-vdW-DF2 the change between 92 like pairs was off by 14 kJ/mol (81% of its mean size), with the right sign in 40 of the 53 changes of 10 kJ/mol or more. On 29, the kelvins at which a measured pressure is reached were off by 8%, 12%, 8% and 12%, in that order of methods, and the pressures by a mean 1.0, 1.6, 1.0 and 1.7 powers of ten. For the 16 metal-organics, hypothetical packings included, log10 of the calculated pressure over the measured one averaged +1.2, +1.9, +0.1 and +2.4, and 9 M(acac)3's entropies of sublimation were 12 to 20% too high, which r²SCAN+rVV10's high enthalpies offset. Hypothetical packings were off by 24% in 25 enthalpies and 15% in 6 temperatures, in rev-vdW-DF2. The worst temperature, ZrBr4's, was off by -44%."], "members": [{"member": "Ru(C5Me5)(C10H11) in P2_1/c, COD 7017103", "rev-vdW-DF2": 120.6, "r²SCAN-D4": 107.2, "r²SCAN+rVV10": 125.4, "PBE0-D4": 102.1}, {"member": "Os(C5Me5)(C10H11) in P2_1/c, hypothetical, packed as its analogue in COD 7017103", "rev-vdW-DF2": 121.1, "r²SCAN-D4": 108.0, "r²SCAN+rVV10": 125.7, "PBE0-D4": 104.1}], "agreement": {"margin": 2.0, "all methods": {"on_each_member's_sign": {"agree": 2, "disagree": 0}, "on_each_pair's_order": {"agree": 0, "disagree": 0, "too_close_to_tell": 1}}, "r²SCAN-D4 against rev-vdW-DF2": {"on_each_member's_sign": {"agree": 2, "disagree": 0}, "on_each_pair's_order": {"agree": 0, "disagree": 0, "too_close_to_tell": 1}, "mean_difference": -13.2, "mean_absolute_difference_as_percent_of_the_mean_size": 11.0, "mean_absolute_difference_in_changes_between_members_as_percent_of_their_mean_size": null}, "r²SCAN+rVV10 against rev-vdW-DF2": {"on_each_member's_sign": {"agree": 2, "disagree": 0}, "on_each_pair's_order": {"agree": 0, "disagree": 0, "too_close_to_tell": 1}, "mean_difference": 4.7, "mean_absolute_difference_as_percent_of_the_mean_size": 3.9, "mean_absolute_difference_in_changes_between_members_as_percent_of_their_mean_size": null}, "PBE0-D4 against rev-vdW-DF2": {"on_each_member's_sign": {"agree": 2, "disagree": 0}, "on_each_pair's_order": {"agree": 0, "disagree": 0, "too_close_to_tell": 1}, "mean_difference": -17.8, "mean_absolute_difference_as_percent_of_the_mean_size": 14.7, "mean_absolute_difference_in_changes_between_members_as_percent_of_their_mean_size": null}}}]}